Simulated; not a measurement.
{"formula": "K3La(AsO4)2", "space_group": "P2_1", "property": "surface energy and band edges", "of": {"face": "(0 0 1)", "termination": "O (out of KAsO), with KAs (out of KAsO) at 1.61 Å and O at 1.77 Å beneath it as cut"}, "method": {"name": "r²SCAN on a slab, with HSE06 for the band edges that are marked so", "program": "dft", "known_error": "In our tests on ten faces, ionisation energies were on average 0.4 eV off in HSE06 and 0.8 in r²SCAN, and up to 1.1 and 1.7 too low (MgO), and seven faces' affinities 0.3 and 0.4 eV off on average, and up to 0.9 and 1.2; the surface energy is untested."}, "notes": ["The band edges are the crystal's own, and leave out the face's states in the gap.", "The cut isn't flat, but goes round some atoms.", "The cut breaks 26.8 K–O (2.72 to 2.97 Å) and 4.5 La–O (2.52 Å) bonds per nm², for the two new faces together.", "The slab is bare and stoichiometric. A learned potential (PET-OMat) chose its cut and starting positions, from which r²SCAN relaxed it, with its middle held. A reconstruction may have been missed.", "The remaining notes are on the crystal's structure and ground state.", "The gap in r²SCAN is typically 20 to 30% too narrow, by our tests."], "caution": "Some of these results are doubtful; see the notes after them.", "structure": {"cell": {"a": 7.618, "b": 5.882, "c": 9.946, "beta": 91.35}, "sites": [["K", "2a", 0.0088, 0, 0.1928], ["K", "2a", 0.1408, 0.5113, 0.407], ["K", "2a", 0.3062, 0.9878, 0.9171], ["La", "2a", 0.4908, 0.484, 0.7089], ["As", "2a", 0.2557, 0.4871, 0.0841], ["As", "2a", 0.301, 0.0143, 0.574], ["O", "2a", 0.0382, 0.4733, 0.0994], ["O", "2a", 0.2095, 0.9923, 0.4178], ["O", "2a", 0.2216, 0.2439, 0.6557], ["O", "2a", 0.2618, 0.7775, 0.6645], ["O", "2a", 0.318, 0.4828, 0.9217], ["O", "2a", 0.3335, 0.7299, 0.1562], ["O", "2a", 0.3504, 0.2623, 0.1649], ["O", "2a", 0.4831, 0.5706, 0.4489]], "relaxed_in": "r²SCAN", "starting_structure": "a calculated one from the Materials Project", "slab": {"atoms": 84, "thickness_A": 29.8, "surface_cell": {"a": 5.88, "b": 7.62, "gamma": 90.0}}}, "values": {"surface_energy_J_per_m2": 0.7, "ionisation_energy_eV": 7.29, "electron_affinity_eV": 2.4, "ionisation_energy_hse06_eV": 8.16, "electron_affinity_hse06_eV": 2.15, "gap_at_face_eV": 3.85, "filled_surface_states_above_valence_top_eV": 0.87, "empty_surface_states_below_conduction_bottom_eV": 0.17, "tensile_surface_stress_averaged_over_directions_N_per_m": 0.6, "outer_atoms_move_out_from_slab_middle_A": {"O": -0.4}}, "ground_state": {"method": "r²SCAN", "program": "dft", "energy_above_hull_meV_per_atom": 0, "magnetic_order": "none"}, "notes_on_the_results": {"notes": ["The surface energy isn't converged with thickness: a thinner slab gives 0.76 J/m²."]}, "run_times": {"this_property": ["The learned potential PET-OMat, first guess at the structure, which DFT may not use (28 atoms): 11 s on 4 vCPUs (AMD EPYC).", "The learned potential PET-OMat, screening and relaxations of candidate slabs, 4 runs: from 4.3 min (at most 128 atoms, 1 face) to 12 min (at most 128 atoms, 13 faces) on 16 vCPUs, summing to 26 min.", "r²SCAN relaxation in a fixed cell, 6 runs (cell with vacuum): from 26 s (56 atoms, 6 k-points, 5 steps) to 95 s (84 atoms, 6 k-points, 6 steps) on 16 vCPUs, summing to 5.4 min.", "r²SCAN single point, 9 runs: from 11 s (28 atoms, 48 k-points) to 46 s (84 atoms, 12 k-points, cell with vacuum) on 16 vCPUs, summing to 4.3 min.", "r²SCAN single point, 3 runs: from 48 s (28 atoms, 32 k-points) to 75 s (28 atoms, 36 k-points) on 4 vCPUs (Intel Xeon), summing to 3.1 min.", "r²SCAN single point with band energies, 3 runs (84 atoms, cell with vacuum): from 85 s (8 k-points, bands at 18 k-points) to 1.8 min (12 k-points, bands at 22 k-points) on 16 vCPUs (AMD EPYC), summing to 4.8 min.", "r²SCAN single point with band energies, 2 runs (28 atoms, 18 k-points, bands at 1 k-point): 31 s each on 4 vCPUs (Intel Xeon).", "HSE06 single point with band energies (28 atoms, 18 k-points, bands at 1 k-point): 40 s on 16 vCPUs (Intel Xeon).", "HSE06 single point, 3 runs (56 atoms, cell with vacuum): from 49 s (3 k-points) to 88 s (6 k-points) on 16 vCPUs (AMD EPYC), summing to 3.6 min.", "Together these used 12 vCPU-hours.", "These runs were for 3 cuts of its faces together."]}}